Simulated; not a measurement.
{"formula": "PdHf3S6", "space_group": "R-3", "property": "orbital make-up of the electronic states", "method": {"name": "r²SCAN, with Löwdin's projections of the states", "program": "our DFT code", "known_error": "In our tests on 61 crystals, our DFT code and VASP agreed within 0.05 eV on a centre and 1 point on a share nine times in ten, but another choice of orbitals often changes a share by 10 to 60% of itself, and typically moves a centre by 0.1 eV, or by 0.3 for an early metal's d and 0.7 for a metal's p."}, "notes": ["Our DFT code projects the states on free atoms' orbitals, made orthogonal by Löwdin's method, and our own script averages over energy, so counts and shares are approximate.", "A shell's centre is the mean energy of the middle 80% of its filled states, over all its element's atoms, and its marks are the means around their 10% and 90% points. Its count includes its share of the bonds, so a formally empty shell has one too.", "Energies are from the Fermi level, and states are counted down to −12 eV, or −17 for Hf 5d and S 3p. A shell may have gaps between its marks, so its centre is a mean and needn't be a level. Weight in a distant band can pull a mark far out, and the centre too.", "Densities of states are of both spins, and are converged to about 5%, except beside narrow peaks and in dips. Those at the Fermi level are averaged over about 0.1 eV, so beside a steep edge they take in its tail.", "The rest of the states lies in shells that aren't named, such as most elements' outer s, or in no orbital, as between the atoms. Most metals' empty p shells aren't projected on, so their neighbours' counts and shares take in part of that weight.", "These states are calculated without spin–orbit coupling, which would split Hf 5d."], "caution": "The crystal's structure or ground state is in some doubt; see the notes after the results.", "values": {"filled_shells": {"Pd 4d": {"electrons_per_atom": 9.2, "centre_eV": -2.24, "lower_mark_eV": -4.9, "upper_mark_eV": -0.6}, "Hf 5d": {"electrons_per_atom": 2.7, "centre_eV": null, "lower_mark_eV": null, "upper_mark_eV": -1.4}, "S 3p": {"electrons_per_atom": 4.6, "centre_eV": -4.11, "lower_mark_eV": -5.9, "upper_mark_eV": -2.1}}, "states_at_the_fermi_level_per_eV_per_atom": 0.094, "mean_states_per_eV_per_atom_in_ranges_from_the_fermi_level": {"−1.5 to 0 eV": 0.28, "−0.3 to 0 eV": 0.19, "0 to 0.3 eV": 0.11, "0 to 1.5 eV": 0.39}, "shares_at_the_fermi_level_percent": {"Hf 5d": 31, "Pd 4d": 31, "S 3p": 30, "the rest": 7}, "states_at_the_fermi_level_per_eV_per_atom_of_its_element": {"Pd 4d": 0.29, "Hf 5d": 0.098, "S 3p": 0.047}}, "structure": {"cell": {"a": 6.283, "c": 18.069}, "sites": [["Pd", "3a", 0, 0, 0], ["Hf", "3b", 0, 0, 0.5], ["Hf", "6c", 0, 0, 0.1698], ["S", "18f", 0.0007, 0.3327, 0.5807]], "relaxed_in": "r²SCAN", "starting_structure": "a calculated one from the Alexandria database"}, "ground_state": {"method": "r²SCAN", "program": "our DFT code", "energy_above_hull_meV_per_atom": 57, "magnetic_order": "none"}, "notes_on_the_results": {"notes": ["Part of Hf 5d lies far down, among the s bands, which pull its lower mark down to −12.4 eV, and can pull its centre too, which comes out at −4.92 eV, so neither is given as a value.", "Within 1.5 eV of the Fermi level the density of states, per eV and atom and averaged over about 0.1 eV, is highest (0.69) at +1.20 eV. Unaveraged, it is under 0.002, as in a gap or a very light band, from about −1.38 to −1.02 eV.", "The remaining notes are on the crystal's structure and ground state.", "The ground state's bands, in r²SCAN, touch or overlap only slightly, and that functional can close a real gap."]}, "run_times": {"this_property": ["Our DFT code, r²SCAN single point with density of states (10 atoms, 6×6×6 k-mesh, 13×13×13 k-mesh for the density of states): 29 s on 16 vCPUs (AMD EPYC)."]}}